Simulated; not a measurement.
{"formula": "La2Fe5B4", "space_group": "C2/m", "property": "magnetic ground state among collinear orders", "method": {"name": "r²SCAN", "program": "dft", "known_error": "On metals of V to Ni other than oxides and halides in our tests, it told rightly whether a magnet has a net moment or is an antiferromagnet in 82 of 96, made strong magnets' net moments 14% too large on average, and gave moments to 13 of 22 that have no magnetic order. Its competing phases and elements may have used any of our builds. Put on one zero, their energies agreed within 0.13 meV per atom in nine of ten, but about one magnetic run in fifty ended in another state."}, "notes": ["The moments are spins alone, and a site's is that within a sphere whose radius is about 0.4 of its atom's shortest bond.", "A label such as Fe1 counts that element's sites, in the structure's order.", "Moments that are too large can reverse the polarisation's sign, as they do in iron.", "r²SCAN puts the magnetic metals Cr, Fe and Co too low in energy beside many of their compounds, so one that has been made can seem unstable, most of all where that element is among its competing phases.", "In our tests r²SCAN made most magnetic metals' net moments too large, a few by over half. A weak moment can be several times too large, and even a large one may not be real."], "caution": "Some of these results are doubtful; see the notes after them.", "values": {"magnetic_order": "ferromagnetic", "kind_of_order_is_decided_in_this_method": true, "net_moment_μB_per_formula_unit": 10.14, "magnetisation_T": 0.81, "site_moments_μB": {"La": -0.2, "Fe1": 2.45, "Fe2": 2.26, "B1": -0.06, "B2": -0.04}, "spin_polarisation_at_fermi_level_percent": -32, "list_of_orders": [{"order": "parallel spins", "energy_meV_per_magnetic_atom": 0}, {"order": "spins opposed in none of the Fe2–Fe2 pairs at 2.52 Å, none of the Fe1–Fe2 pairs at 2.59 Å, none of the Fe2–Fe2 pairs at 2.68 Å and all at 3.11 Å", "energy_meV_per_magnetic_atom": 25}, {"order": "spins opposed in none of the Fe2–Fe2 pairs at 2.52 Å, none of the Fe1–Fe2 pairs at 2.59 Å, all of the Fe2–Fe2 pairs at 2.68 Å and none at 3.11 Å", "energy_meV_per_magnetic_atom": 63}, {"order": "spins opposed in all of the Fe2–Fe2 pairs at 2.52 Å, half of the Fe1–Fe2 pairs at 2.59 Å, none of the Fe2–Fe2 pairs at 2.68 Å and all at 3.11 Å", "energy_meV_per_magnetic_atom": 210}]}, "structure": {"cell": {"a": 10.147, "b": 5.039, "c": 7.029, "beta": 125.38}, "sites": [["La", "4i", 0.2777, 0, 0.8769], ["Fe", "2a", 0, 0, 0], ["Fe", "8j", 0.0883, 0.2502, 0.3782], ["B", "4i", 0.2298, 0, 0.326], ["B", "4i", 0.4107, 0, 0.3656]], "relaxed_in": "r²SCAN", "starting_structure": "a calculated one from the Alexandria database"}, "ground_state": {"method": "r²SCAN", "program": "dft", "energy_above_hull_meV_per_atom": 98}, "notes_on_the_results": {"notes": ["By their coarse meshes of k-points, the list's energies can be several meV off.", "The polarisation is averaged over about 0.1 eV, and is negative since it favours the minority spin.", "This is the lowest state found from 21 collinear starts. The list's distances and energies, per Fe, are from rougher runs with fewer k-points, on the structure relaxed from parallel spins. With the two compared states relaxed and with the full k-points, the best other state lies 24 meV per Fe higher. The list leaves out further states, from +92 up."]}}